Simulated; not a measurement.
{"formula": "C18H14Br4N2O6", "space_group": "P-1", "property": "refractive index and optical absorption", "method": {"name": "r²SCAN+rVV10 by independent particles, moved to HSE06's gap, without excitons, local fields, phonons or spin–orbit coupling", "program": "dft", "known_error": "In our tests on three crystals of molecules or rare-gas atoms the refractive index was 6 to 9% too high, partly because their relaxed cells are denser than the measured ones."}, "notes": ["Local fields, which are strong in a molecule or a molecular ion, would lower the index most along its bonds, and can halve the birefringence, though they hardly changed a carbonate's.", "The onsets rest on HSE06's gap, which is too narrow in such crystals, and leave out excitons, which lower a real edge and so take back much of that error, or reverse it. In our two tests, that gap lay 0.3 and 0.4 eV above the measured edge of absorption.", "Coordinates of k are in the reciprocal axes of the conventional cell.", "The remaining notes are on the crystal's structure and ground state.", "In a crystal of molecules, the gap in r²SCAN+rVV10 was typically 35 to 45% narrower than by G₀W₀ in our tests."], "caution": "Some of these results are doubtful; see the notes after them.", "structure": {"cell": {"a": 6.375, "b": 9.093, "c": 9.663, "alpha": 65.5, "beta": 88.25, "gamma": 75.61}, "sites": [["C", "2i", 0.0772, 0.1373, 0.4786], ["C", "2i", 0.0835, 0.4834, 0.9497], ["C", "2i", 0.0914, 0.8962, 0.428], ["C", "2i", 0.1263, 0.3358, 0.9287], ["C", "2i", 0.1686, 0.034, 0.4072], ["C", "2i", 0.1914, 0.7853, 0.3486], ["C", "2i", 0.2041, 0.5987, 0.8724], ["C", "2i", 0.281, 0.3086, 0.8331], ["C", "2i", 0.3542, 0.566, 0.7764], ["H", "2i", 0.0405, 0.2409, 0.9846], ["H", "2i", 0.1121, 1.005, 0.8676], ["H", "2i", 0.1861, 0.7145, 0.8845], ["H", "2i", 0.2291, 0.883, 0.0271], ["H", "2i", 0.3215, 0.1957, 0.8144], ["H", "2i", 0.448, 0.652, 0.7106], ["H", "2i", 0.5035, 0.4013, 0.6819], ["O", "2i", 0.1204, 0.8323, 0.2134], ["O", "2i", 0.2446, 0.9161, 0.9185], ["O", "2i", 0.3386, 0.6571, 0.4245], ["N", "2i", 0.3889, 0.4237, 0.7588], ["Br", "2i", 0.1754, 0.3265, 0.4524], ["Br", "2i", 0.3988, 0.0738, 0.2801]], "relaxed_in": "r²SCAN+rVV10", "starting_structure": "a measured one from the Crystallography Open Database"}, "values": {"refractive_index_at_long_wavelengths": 1.85, "electronic_permittivity": 3.43, "refractive_index_at_589_nm": 1.91, "refractive_index_at_589_nm_by_polarisation": {"at 50° from c": 1.63, "at 6° from b": 2.0, "at 45° from a": 2.08}, "birefringence_at_long_wavelengths": 0.385, "birefringence_at_589_nm": 0.445, "abbe_number": 18, "onset_of_direct_absorption_at_1_per_μm_eV": 3.03, "onset_above_band_gap_eV": 0.1, "onset_of_direct_absorption_at_10_per_μm_eV": 4.37, "direct_absorption_at_589_nm_per_μm": 0, "efficiency_of_an_ideal_solar_cell_0.5_μm_thick_by_direct_absorption_percent": 1.8}, "ground_state": {"method": "r²SCAN+rVV10", "program": "dft", "energy_above_hull_meV_per_atom": 252, "magnetic_order": "none"}, "notes_on_the_results": {"notes": ["Every transition is moved up by 0.74 eV, which makes the least direct gap 2.96 eV, as in HSE06. The band gap in HSE06 is 2.93 eV, and without phonons nothing is absorbed between the two.", "The transition across r²SCAN+rVV10's least direct gap, at the zone-boundary point k = (0, 0.5, 0), is forbidden or nearly so: its Kane energy 2|p|²/m is under 0.01 eV. The first transition at that point whose mean Kane energy is 1 eV or more lies 1.95 eV higher.", "Some polarisation reaches 1 per μm at 3.02 eV, but from 3.16 to 3.64 eV none does, and only at 4.31 eV do they all. The first polarisation lies at 16° from b and the last at 51° from a, 74° apart. In between, the strongest absorption falls back to 0.00 per μm, at 3.34 eV.", "Up to 10 eV, the mean ε₂, smoothed by 0.1 eV, has peaks of 6.4 at 5.0 eV, 2.4 at 6.0 eV, 2.2 at 6.6 eV and 1.6 at 8.0 eV.", "Sunlight (AM1.5G) offers 2.3 mA/cm² above the band gap of 2.93 eV, of which a film 500 nm thick on a mirror, with no reflection at its front, absorbs 0.8. With only the radiative loss of a perfect absorber with that gap, a film's efficiency would be 1.8%.", "A weaker band lies below the main absorption, and the onset at 1 per μm may be either's."]}, "run_times": {"this_property": ["HSE06 single point with band energies (44 atoms, 24 k-points, bands at 4 k-points): 30 s on 32 vCPUs (AMD EPYC).", "r²SCAN+rVV10 single point with independent-particle optics (44 atoms, 45 k-points, 194 bands, k·p interpolation between the k-points): 42 s on 16 vCPUs (AMD EPYC).", "r²SCAN+rVV10 single point with independent-particle optics (44 atoms, 45 k-points, 1 k-point for the optics, 59 empty bands): 29 s on 16 vCPUs (AMD EPYC).", "Together these used 35 vCPU-minutes."]}}